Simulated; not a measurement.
{"formula": "C8H14N4O4S2Zn", "space_group": "C2/c", "property": "refractive index and optical absorption", "method": {"name": "r²SCAN+rVV10 by independent particles, moved to HSE06's gap, without excitons, local fields, phonons or spin–orbit coupling", "program": "dft", "known_error": "In our tests on 54 crystals with direct gaps over 1.2 eV, it missed the refractive index measured below the gap by 3% on average, while Abbe numbers were about a quarter too high, and absorption near the edge was often only half the measured."}, "notes": ["Local fields would lower the index and the absorption most for light polarised perpendicular to its chains.", "The onsets share the error of HSE06's gap. In our tests on 150 semiconductors to which it gave 1 to 4 eV, HSE06 missed the measured gap by 0.3 eV on average, and was up to about 1 eV too narrow in ionic ones.", "Coordinates of k are in the reciprocal axes of the conventional cell.", "The remaining notes are on the crystal's structure and ground state.", "The gap in r²SCAN+rVV10 is typically 20 to 30% too narrow, by our tests."], "structure": {"cell": {"a": 14.661, "b": 8.935, "c": 11.747, "beta": 113.98}, "sites": [["Zn", "4e", 0, 0.0358, 0.25], ["C", "8f", 0.0315, 0.2736, 0.4659], ["C", "8f", 0.1087, 0.3913, 0.6716], ["C", "8f", 0.1843, 0.0719, 0.9115], ["C", "8f", 0.2396, 0.32, 0.01], ["O", "8f", 0.0957, 0.1212, 0.8473], ["O", "8f", 0.209, 0.0611, 0.4105], ["N", "8f", 0.0334, 0.3002, 0.578], ["N", "8f", 0.1004, 0.3331, 0.4333], ["H", "8f", 0.016, 0.2414, 0.8981], ["H", "8f", 0.0849, 0.4113, 0.7467], ["H", "8f", 0.1011, 0.2972, 0.3517], ["H", "8f", 0.1165, 0.4988, 0.6322], ["H", "8f", 0.1677, 0.3717, 0.4983], ["H", "8f", 0.1815, 0.3358, 0.7099], ["H", "8f", 0.1639, 0.3623, 0.9663], ["S", "8f", 0.0684, 0.1712, 0.1376]], "relaxed_in": "r²SCAN+rVV10", "starting_structure": "a measured one from the Crystallography Open Database"}, "values": {"refractive_index_at_long_wavelengths": 1.7, "electronic_permittivity": 2.9, "refractive_index_at_589_nm": 1.74, "refractive_index_at_589_nm_by_polarisation": {"at 20° from a": 1.7, "at 44° from c": 1.74, "along b": 1.77}, "birefringence_at_long_wavelengths": 0.058, "birefringence_at_589_nm": 0.071, "abbe_number": 28, "onset_of_direct_absorption_at_1_per_μm_eV": 3.9, "onset_above_band_gap_eV": 0.11, "onset_of_direct_absorption_at_10_per_μm_eV": 5.42, "direct_absorption_at_589_nm_per_μm": 0, "efficiency_of_an_ideal_solar_cell_0.5_μm_thick_by_direct_absorption_percent": 0.1}, "ground_state": {"method": "r²SCAN+rVV10", "program": "dft", "energy_above_hull_meV_per_atom": 155, "magnetic_order": "none"}, "notes_on_the_results": {"notes": ["Every transition is moved up by 0.97 eV, which makes the least direct gap 3.82 eV, as in HSE06. The band gap in HSE06 is 3.79 eV, and without phonons nothing is absorbed between the two.", "The transition across r²SCAN+rVV10's least direct gap, at a point near k = (0.51, 0, −0.64), is weak: its Kane energy 2|p|²/m is 0.02 eV, as a mean over polarisations. That is summed over the 2 transitions within about 0.03 eV of the lowest. The first transition at that point whose mean Kane energy is 1 eV or more lies 1.68 eV higher.", "Some polarisation reaches 1 per μm at 3.86 eV, and at 4.07 eV all of them do, a spread of 0.20 eV. The first polarisation lies along b and the last at 15° from a, 90° apart.", "Up to 11 eV, the mean ε₂, smoothed by 0.1 eV, has peaks of 0.32 at 4.4 eV, 4.3 at 5.6 eV, 3.0 at 6.6 eV and 2.4 at 9.5 eV.", "The remaining notes are on the crystal's structure and ground state.", "Its volume ends 7% smaller than in the measured structure from which it began. The calculation leaves out thermal and zero-point expansion."]}, "run_times": {"this_property": ["HSE06 single point with band energies (66 atoms, 15 k-points, bands at 7 k-points): 48 s on 32 vCPUs (AMD EPYC).", "r²SCAN+rVV10 single point with independent-particle optics, 2 runs (66 atoms, 30 k-points): 38 s (1 k-point for the optics, 94 empty bands) and 7.8 min (166 empty bands, k·p interpolation between the k-points) on 16 vCPUs (AMD EPYC).", "Together these used 2.7 vCPU-hours."]}}